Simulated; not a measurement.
{"material": "amorphous SiO₂/largely crystalline HfO₂ with an oxide layer of 75% Li and 25% Pr", "family": "dipole layers between amorphous silica and largely crystalline hafnia", "design": {"dopant": "Pr", "codopant": "Li", "share": 75}, "added_cations_1e14_per_cm2": {"Li": 5.44, "Pr": 1.81}, "method": "Learned potentials made this structure. NEP89 quenched the two films, and PET-MAD relaxed them, and then, with every mass set to 25 u, melted the middle of the stack at 5000 K, held it at 3200 K for 4.5 ps, cooled it to 1400 K in 9 ps and then to 100 K, and relaxed it. r²SCAN in our DFT code at 500 eV (PAW, Γ point, dipole correction) then relaxed it for up to 12 steps, towards 0.12 eV/Å. Atoms tagged 0 stayed where the potentials put them, and those tagged 2 moved as one body. The undoped stacks' and crystalline oxides' values were calculated beforehand in our DFT code, with the same PAW files. A threshold shift is the vacuum step of a blank, which is the same stack with a layer of HfO₂, less this stack's. The learned potential is poor for open 4f shells, so it melted La in place of Pr, and only the DFT relaxation tells the two apart. There Pr is trivalent, with its 4f electrons held in the core, so their levels are left out of the gap.", "check_against_measurements": "This method missed its check: for six elements, differences between mean shifts were 0.32 V off, where 0.25 was allowed and predicting no change gives 0.44. That supports a large change's direction, and not its size. The other quantities are unchecked. No measured shift was compared for Li. No measured shift was compared for Pr.", "limits": "There is no silicon channel, gate metal or fixed charge, and the layer was put at the interface by hand. The potentials have no explicit long-range electrostatics. PET-MAD's energies favour large dipoles more than r²SCAN's do, so it probably exaggerates differences between layers. The slab's free faces can set its gap. The melt's height is fixed by an assumed volume for each oxide, which the added thickness mostly repeats.", "note": "This is one small glass. Its step scatters from glass to glass by 0.6 to 1.2 V, depending on the layer, so only the mean of many is a prediction. A state's shares are as our DFT code divides it among the atoms, and another division would give other shares.", "caution": "Some of these results are doubtful; see the notes after them.", "zero_of_the_shifts": "The blank only adds HfO₂ to HfO₂, which should shift nothing, yet its vacuum step lies 0.26 ± 0.05 V from that of the stack with no layer, for an unknown cause. So the zero of these shifts is unsure by about that much, and those from the blank were mostly more negative than the measured ones.", "threshold_shift_of_all_cells_V": {"mean": -0.906, "standard_error": 0.068, "cells": 128, "mean_from_the_stack_with_no_layer": -0.641}, "r2SCAN": {"vacuum_step_hafnia_less_silica_eV": -1.601, "slab_gap_eV": 3.651, "highest_filled_state_shares": {"O": 0.94, "Si": 0.04, "Hf": 0.0, "Li": 0.02, "Pr": 0.0}, "lowest_empty_state_shares": {"O": 0.39, "Si": 0.0, "Hf": 0.6, "Li": 0.01, "Pr": 0.0}, "threshold_shift_V": 0.218, "largest_force_left_eV_per_angstrom": 0.112, "dopants": {"Li": {"effective_coordination_number": 3.16, "oxygen_bond_angstrom": 1.968, "share_of_its_oxygens_on_Si": 0.61, "share_of_its_oxygens_on_Hf": 0.61}, "Pr": {"effective_coordination_number": 5.67, "oxygen_bond_angstrom": 2.449, "share_of_its_oxygens_on_Si": 0.58, "share_of_its_oxygens_on_Hf": 0.42}}, "Si_O_Si_bridges": 42, "oxygens_on_one_Si": 12, "O_O_bonds": 0}, "structure_from_the_learned_potentials": {"cell_angstrom": [10.5, 10.5, 28.0], "elements": "O O O O O O O O Si O Si O O O Si O Si O O Si O Si O O Si Si Si O O O Si O O O Si O Si O O O Si O O O O O O O O Si Si Si Si O Si O O O O Si O O Si O Si O Si O O O Si Si Hf O O Hf Hf O O O O Hf O O O O O Hf O Hf O O O O Hf O O Hf O Hf O Hf O O O O O O Hf O O O O Hf Hf Hf O Hf O O Hf O O O Hf O Hf O O O Hf Hf O O Hf O Hf O O O Hf O Hf O Li O O O Li Pr O O Li Li Li Li O Pr", "tags": "00101010110110110010100000011110010101010110100010100010111100111010101121212222121221211112112121121212221122221211212211212212212211211112121111111111111111", "positions_angstrom": [[5.346, 7.885, 5.581], [6.791, 5.822, 5.981], [8.606, 0.023, 10.358], [0.037, 2.566, 6.797], [7.596, 4.728, 12.813], [3.437, 4.273, 8.216], [8.873, 2.956, 11.116], [1.665, 0.792, 5.828], [4.132, 7.694, 11.682], [6.081, 0.667, 10.277], [1.586, 2.216, 6.591], [7.517, 5.043, 10.174], [2.249, 4.315, 13.509], [2.336, 8.826, 7.327], [7.256, 10.309, 9.515], [1.148, 5.566, 11.572], [7.77, 0.373, 6.429], [4.191, 5.452, 5.957], [6.203, 3.201, 11.157], [1.474, 7.513, 7.803], [4.828, 1.558, 12.457], [8.383, 5.905, 6.251], [7.542, 0.557, 8.025], [5.347, 9.317, 7.777], [9.937, 8.491, 6.041], [5.214, 8.133, 8.892], [2.143, 9.734, 5.966], [1.679, 3.225, 10.011], [3.657, 6.173, 12.116], [4.14, 7.936, 10.072], [1.139, 3.336, 14.324], [5.153, 6.782, 7.976], [8.458, 3.424, 8.116], [1.597, 7.368, 19.061], [2.932, 2.97, 9.03], [5.652, 7.725, 12.232], [5.375, 6.476, 6.379], [8.223, 8.808, 12.384], [8.534, 5.994, 7.876], [3.112, 8.773, 12.33], [9.028, 3.075, 6.618], [6.251, 10.07, 13.223], [10.089, 4.969, 9.552], [8.937, 9.77, 6.13], [9.721, 7.141, 10.968], [9.098, 7.178, 5.504], [3.725, 9.862, 5.525], [1.899, 6.135, 7.024], [1.817, 7.06, 13.7], [8.52, 4.809, 8.986], [6.74, 8.556, 13.1], [2.922, 4.879, 6.785], [5.168, 9.394, 6.148], [10.449, 7.977, 7.495], [9.606, 7.911, 12.381], [0.84, 8.941, 5.262], [6.651, 8.722, 9.584], [1.822, 1.944, 14.847], [1.912, 9.692, 14.551], [2.216, 5.778, 12.79], [6.382, 10.398, 5.715], [2.355, 1.893, 7.977], [1.793, 8.684, 13.328], [4.133, 2.303, 9.879], [5.875, 1.087, 13.642], [8.192, 1.866, 5.921], [5.289, 1.916, 10.913], [2.261, 3.598, 5.993], [1.393, 7.064, 9.379], [8.988, 4.465, 5.766], [0.356, 6.205, 10.296], [7.612, 3.94, 11.418], [3.973, 2.411, 22.313], [9.356, 4.062, 19.097], [2.684, 4.164, 22.683], [8.894, 8.427, 15.282], [1.308, 4.163, 21.213], [0.186, 9.413, 20.917], [7.965, 5.906, 20.723], [7.96, 9.408, 20.722], [5.091, 1.094, 15.043], [3.97, 9.411, 22.314], [6.78, 6.014, 17.188], [5.439, 5.912, 20.916], [5.124, 7.661, 22.734], [6.824, 4.189, 18.988], [2.712, 9.411, 20.731], [5.33, 0.985, 17.113], [4.186, 4.313, 18.799], [0.133, 3.848, 17.494], [6.679, 2.575, 17.015], [7.93, 7.66, 22.675], [7.005, 0.643, 18.841], [1.627, 4.34, 18.886], [1.307, 7.664, 21.215], [1.867, 9.836, 17.115], [2.679, 0.661, 22.685], [5.604, 7.694, 17.41], [4.279, 7.684, 18.916], [3.976, 5.911, 22.311], [9.864, 10.191, 17.966], [6.559, 4.163, 21.208], [5.96, 4.408, 15.132], [10.37, 7.664, 22.738], [5.126, 4.162, 22.736], [2.682, 7.664, 22.687], [4.086, 0.942, 18.692], [1.362, 2.051, 17.542], [9.218, 9.411, 22.306], [2.715, 5.915, 20.73], [0.188, 2.414, 20.917], [5.434, 9.414, 20.918], [4.91, 9.508, 16.855], [9.22, 2.412, 22.307], [5.496, 4.398, 17.061], [0.791, 0.567, 16.016], [5.122, 0.663, 22.738], [3.023, 2.644, 18.529], [7.928, 0.664, 22.671], [10.368, 0.662, 22.735], [0.525, 8.514, 17.887], [9.362, 7.65, 18.815], [7.931, 4.165, 22.684], [6.822, 7.742, 19.099], [6.551, 0.663, 21.206], [7.962, 2.42, 20.723], [8.163, 9.346, 18.626], [0.191, 5.914, 20.922], [10.373, 4.161, 22.737], [9.32, 2.382, 16.988], [1.305, 0.663, 21.213], [9.22, 5.91, 22.309], [9.217, 5.244, 16.896], [9.664, 10.262, 14.979], [6.554, 7.663, 21.205], [4.207, 6.137, 16.892], [3.157, 6.074, 18.689], [10.454, 7.747, 16.245], [9.526, 7.143, 13.771], [2.714, 2.409, 20.731], [8.283, 5.86, 18.562], [5.436, 2.414, 20.918], [8.008, 2.554, 18.549], [4.098, 2.713, 16.8], [5.909, 5.38, 13.508], [7.552, 8.78, 16.833], [0.395, 8.972, 12.463], [7.308, 1.867, 13.66], [3.843, 9.541, 19.152], [9.068, 0.917, 12.377], [0.673, 4.211, 15.578], [7.001, 7.833, 14.49], [0.769, 3.605, 11.6], [3.245, 9.417, 15.888], [3.718, 2.392, 14.95], [10.406, 2.933, 9.467], [10.42, 2.933, 13.347], [8.207, 3.927, 14.91]]}, "structure_after_r2SCAN": {"cell_angstrom": [10.5, 10.5, 28.0], "elements": "O O O O O O O O Si O Si O O O Si O Si O O Si O Si O O Si Si Si O O O Si O O O Si O Si O O O Si O O O O O O O O Si Si Si Si O Si O O O O Si O O Si O Si O Si O O O Si Si Hf O O Hf Hf O O O O Hf O O O O O Hf O Hf O O O O Hf O O Hf O Hf O Hf O O O O O O Hf O O O O Hf Hf Hf O Hf O O Hf O O O Hf O Hf O O O Hf Hf O O Hf O Hf O O O Hf O Hf O Li O O O Li Pr O O Li Li Li Li O Pr", "tags": "00101010110110110010100000011110010101010110100010100010111100111010101121212222121221211112112121121212221122221211212211212212212211211112121111111111111111", "positions_angstrom": [[5.346, 7.885, 5.581], [6.791, 5.822, 5.981], [8.518, -0.017, 10.364], [0.037, 2.566, 6.797], [7.703, 4.436, 12.82], [3.437, 4.273, 8.216], [9.172, 2.908, 11.106], [1.665, 0.792, 5.828], [4.085, 7.573, 11.589], [5.897, 0.447, 10.128], [1.586, 2.216, 6.591], [7.594, 4.944, 10.245], [2.17, 4.198, 13.346], [2.336, 8.826, 7.327], [7.214, 10.236, 9.47], [0.981, 5.564, 11.554], [7.77, 0.373, 6.429], [4.191, 5.452, 5.957], [6.542, 2.828, 10.979], [1.474, 7.513, 7.803], [4.89, 1.487, 12.358], [8.383, 5.905, 6.251], [7.542, 0.557, 8.025], [5.347, 9.317, 7.777], [9.937, 8.491, 6.041], [5.214, 8.133, 8.892], [2.143, 9.734, 5.966], [1.691, 3.206, 10.027], [3.522, 6.074, 11.914], [4.094, 7.969, 10.017], [1.193, 3.268, 14.346], [5.153, 6.782, 7.976], [8.458, 3.424, 8.116], [1.664, 7.178, 18.864], [2.932, 2.97, 9.03], [5.635, 7.482, 12.087], [5.375, 6.476, 6.379], [8.174, 8.787, 12.403], [8.534, 5.994, 7.876], [3.108, 8.666, 12.286], [9.028, 3.075, 6.618], [5.928, 9.755, 13.184], [10.114, 4.961, 9.462], [8.937, 9.77, 6.13], [9.633, 7.182, 10.782], [9.098, 7.178, 5.504], [3.725, 9.862, 5.525], [1.899, 6.135, 7.024], [1.8, 6.963, 13.649], [8.52, 4.809, 8.986], [6.657, 8.36, 12.99], [2.922, 4.879, 6.785], [5.168, 9.394, 6.148], [10.449, 7.977, 7.495], [9.557, 7.862, 12.238], [0.84, 8.941, 5.262], [6.695, 8.62, 9.532], [1.834, 1.837, 14.819], [1.869, 9.608, 14.446], [2.143, 5.692, 12.692], [6.382, 10.398, 5.715], [2.355, 1.893, 7.977], [1.774, 8.576, 13.25], [4.194, 2.38, 9.859], [5.874, 0.838, 13.499], [8.192, 1.866, 5.921], [5.343, 1.798, 10.803], [2.261, 3.598, 5.993], [1.404, 7.065, 9.376], [8.988, 4.465, 5.766], [0.312, 6.212, 10.225], [7.794, 3.748, 11.39], [4.094, 2.233, 22.134], [9.504, 3.842, 18.966], [2.805, 3.986, 22.504], [8.881, 8.289, 15.076], [1.428, 3.985, 21.034], [0.306, 9.235, 20.738], [8.086, 5.728, 20.543], [8.081, 9.23, 20.543], [5.162, 0.975, 14.93], [4.091, 9.233, 22.135], [6.872, 5.887, 17.064], [5.559, 5.734, 20.736], [5.245, 7.483, 22.555], [6.955, 3.975, 18.808], [2.832, 9.233, 20.551], [5.461, 0.802, 16.978], [4.314, 4.17, 18.682], [0.299, 3.594, 17.397], [6.869, 2.374, 16.81], [8.05, 7.482, 22.496], [7.123, 0.479, 18.668], [1.751, 4.158, 18.767], [1.428, 7.486, 21.036], [1.899, 9.65, 16.987], [2.8, 0.483, 22.506], [5.653, 7.538, 17.24], [4.337, 7.512, 18.744], [4.096, 5.733, 22.132], [9.939, 9.972, 17.794], [6.68, 3.984, 21.029], [6.048, 4.255, 15.027], [10.491, 7.486, 22.559], [5.247, 3.984, 22.556], [2.802, 7.486, 22.507], [4.234, 0.768, 18.558], [1.495, 1.83, 17.546], [9.339, 9.233, 22.127], [2.836, 5.737, 20.55], [0.309, 2.235, 20.738], [5.555, 9.235, 20.739], [4.933, 9.358, 16.699], [9.341, 2.234, 22.128], [5.604, 4.247, 16.915], [0.739, 0.452, 15.998], [5.242, 0.484, 22.558], [3.191, 2.474, 18.42], [8.049, 0.486, 22.492], [10.489, 0.484, 22.556], [0.575, 8.279, 17.66], [9.417, 7.428, 18.604], [8.052, 3.986, 22.505], [6.875, 7.613, 18.929], [6.672, 0.485, 21.026], [8.083, 2.242, 20.544], [8.227, 9.139, 18.448], [0.312, 5.736, 20.743], [10.494, 3.982, 22.558], [9.569, 2.038, 16.814], [1.426, 0.485, 21.034], [9.341, 5.732, 22.13], [9.158, 4.763, 16.715], [9.656, 10.135, 14.843], [6.675, 7.485, 21.026], [4.304, 5.955, 16.724], [3.244, 5.894, 18.51], [10.38, 7.534, 16.045], [9.505, 7.009, 13.567], [2.834, 2.231, 20.552], [8.382, 5.623, 18.373], [5.556, 2.235, 20.738], [8.158, 2.354, 18.369], [4.248, 2.551, 16.693], [6.397, 5.546, 13.68], [7.559, 8.676, 16.637], [0.374, 8.894, 12.355], [7.396, 1.426, 13.495], [3.767, 9.368, 18.816], [9.292, 0.772, 12.31], [1.043, 4.192, 15.652], [6.957, 7.534, 14.328], [0.584, 3.599, 11.578], [3.279, 9.385, 15.694], [3.761, 2.226, 14.858], [10.445, 2.933, 9.435], [10.335, 2.863, 13.56], [8.213, 3.418, 14.852]]}, "notes_on_the_results": {"known_limit": "Where our DFT code holds a lanthanide's 4f shell in the core, it uses pslibrary's PAW files with an added f projector. That projector was set by agreement with VASP, so a repeat in VASP isn't wholly independent. "}, "run_times": ["melt and quench of 2 cells with the learned potential PET-MAD, 64 runs (158 atoms): 2,025 to 6,160 s each on 4 vCPUs (AMD EPYC, Intel Xeon).", "r²SCAN relaxation in our DFT code, 128 runs (158 atoms): 114 to 981 s each on 16 vCPUs (AMD EPYC, Intel Xeon).", "HSE06 single point in our DFT code, 4 runs (158 atoms): 711 to 928 s each on 16 vCPUs (Intel Xeon)."]}